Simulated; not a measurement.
{"formula": "V5Ir", "space_group": "Cmmm", "property": "electric field gradients and quadrupole couplings", "method": {"name": "r²SCAN", "program": "dft", "known_error": "These runs use's own PAW data, which differ from the ground state's."}, "notes": ["The gradients are for atoms at rest. Vzz is the tensor's principal value of largest size. A coupling is the size of eQVzz/h, for the isotope's tabulated quadrupole moment Q (Stone, IAEA, INDC(NDS)-0833, 2021). A site's number counts its element's sites in the structure's order.", "Spin–orbit coupling is left out, which can move the gradients at and beside Ir. In our tests it moved some heavy elements' by next to nothing, and Bi's in Bi₂Se₃ by over half."], "caution": "Some of these results are doubtful; see the notes after them.", "values": {"sites": {"V1": {"Vzz_1e21_V_per_m2": -0.67, "asymmetry": 0.17, "isotope": "51V", "quadrupole_coupling_size_MHz": 0.843, "highest_NQR_line_MHz": 0.18}, "V2": {"Vzz_1e21_V_per_m2": 0.27, "asymmetry": 0.7, "isotope": "51V", "quadrupole_coupling_size_MHz": 0.343, "highest_NQR_line_MHz": 0.07}, "V3": {"Vzz_1e21_V_per_m2": -2.15, "asymmetry": 0.06, "isotope": "51V", "quadrupole_coupling_size_MHz": 2.71, "highest_NQR_line_MHz": 0.58}, "Ir": {"Vzz_1e21_V_per_m2": 25.4, "asymmetry": 0.19, "Vzz_axis": "along c", "isotope": "191Ir", "quadrupole_coupling_size_MHz": 501, "highest_NQR_line_MHz": 252}}}, "structure": {"cell": {"a": 4.297, "b": 12.512, "c": 2.956}, "sites": [["V", "2a", 0, 0, 0], ["V", "4i", 0, 0.3294, 0], ["V", "4j", 0, 0.1658, 0.5], ["Ir", "2c", 0.5, 0, 0.5]], "relaxed_in": "r²SCAN", "starting_structure": "a calculated one from the Alexandria database"}, "ground_state": {"method": "r²SCAN", "program": "dft", "energy_above_hull_meV_per_atom": 40, "magnetic_order": "none"}, "notes_on_the_results": {"notes": ["By Löwdin's projections in the DFT code, Ir's d orbitals hold 7.90 electrons, and dxy + dx²−y² − (dxz + dyz)/2 − dz² is +0.05, with z along the axis of Vzz. These counts move charge from anions to cations, so they compare only between sites with like neighbours, and to about 0.03 electron. A positive imbalance makes Vzz more positive, but uneven p orbitals, which aren't counted, often outweigh it.", "The gradient at Ir is less sure than the known error says.", "At V1, V2 and V3, a coarser mesh of k-points may change the gradient by up to a quarter, or by 0.04 × 10²¹ V/m² where it is small."]}, "run_times": {"this_property": ["r²SCAN single point with electric field gradients (6 atoms, 5,100 k-points): 55 s on 4 vCPUs (Intel Xeon).", "r²SCAN single point with electric field gradients on a coarser k-mesh as a check (6 atoms, 2,250 k-points): 28 s on 4 vCPUs (Intel Xeon).", "r²SCAN single point (6 atoms, 1,056 k-points): 16 s on 4 vCPUs (AMD EPYC).", "Together these used 6.6 vCPU-minutes."]}}